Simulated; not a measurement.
{"film": "amorphous InGaZnO₄", "defect": "one H in an oxygen vacancy", "method": "Plane-wave PAW DFT in VASP 6.6.1, with the potentials In_d, Ga_d_GW, Zn, O and H, at 450 eV, in a periodic amorphous cell of about 72 metal atoms, made self-consistent at the one k-point (¼, ¼, ¼). Each run begins with a rough one in PBEsol, which in a charged cell gives a BRMIX warning, as it starts from neutral atoms. Every run is a single point at a structure that r²SCAN relaxed in our DFT code, in a cell that a learned potential had quenched. A defect's structure is a minimum from a search about one site. It needn't be the lowest there, nor its charge the stable one. The cell has one defect for about 100 O, and a uniform background cancels any charge. Its O are matched to the perfect film's by the least movement, which also names any vacant site, and a distance from the defect is from the nearest of that site and its H. r²SCAN and LAK are meta-GGAs, and HSE06 is a screened hybrid. A quadrupole coupling, as NMR sees it, is C_Q = eQV_zz/h, where V_zz is the largest principal value in size of the electric field gradient at the nucleus, with the atoms at rest and no spin. η is that tensor's asymmetry, from 0 to 1, and near 1 the sign of C_Q means little. Q is 2.85783 for ²H, −25.58 for ¹⁷O, 772 for ¹¹⁵In, 107 for ⁷¹Ga and 122 for ⁶⁷Zn, in mb (Pyykkö, Mol. Phys. 116, 1328, 2018), the last good to 8%. The cores are frozen, so their polarisation is left out. The atoms described are any H, any hydroxyl's O, the nearest metal to any H on metal and, where electrons are trapped, the nearby metal or pair of metals whose spheres gain most s electrons in r²SCAN. Beside an H, those must also match the metals that hold the electrons in our DFT code. If that leaves no O or no metal, the most changed one is added, which is that within 4 Å whose 1s level the defect moves most, up or down. In, Ga and Zn count as bonded to O within 2.65, 2.35 and 2.5 Å, and to H within 2.45, 2.2 and 2.25, and H to O within 1.3.", "film's_making": "The film is modelled by 8 cubic, periodic and stoichiometric cells of 168 atoms, with no surface and no hydrogen of their own. A learned potential cooled each from a melt, at 10 K/ps from 1,900 to 700 K, at no pressure. r²SCAN relaxed the cells to zero pressure, though a cube keeps a shear stress of about 1 GPa, and aged them: it put a vacancy (neutral, and +2) or a proton at each O, or a hydride beside each metal atom, relaxed, undid that and relaxed again, and kept any form that was over 0.04 eV lower with no O–O or metal–metal bond. A wider search can still find lower ones. A sputtered or ALD film isn't made so, and its structure may differ.", "known_errors": "Against PySCF's r²SCAN with all electrons in 11 small molecules, the gradients at In, Ga and Zn were on average 10 to 12% too small with the usual potentials, and 2 to 4% with semicore ones, which free the next s and p shells. With either they were about 4% too small at O, and 3% too large at H. In four cells of amorphous InGaZnO₄, semicore potentials raised In's by 10%, Ga's by 9% and Zn's by 4%. No value here is corrected for that. In five defects' cells with the usual potentials, a cutoff of 600 eV or four k-points moved an element's in r²SCAN by under 1% on average. No larger cell was tried, and no second code has repeated a film.", "lab_check": "Against seven measured couplings of Zn, Ga and O in crystalline oxides and hydroxides, r²SCAN's median miss was 20%, which misses our bar of 15%, LAK's 20% and HSE06's 18%. r²SCAN's were 20 to 26% too small at three Ga, 43% at the one Zn, and up to 17% too large at three O. With semicore potentials, which we tried afterwards, its median miss was 18%. We found none at In or H, or in a film.", "series": "Quadrupole couplings: single H atoms in oxygen vacancies in amorphous InGaZnO₄", "cell": {"name": "cell 4, site 102", "atoms_with_no_defect": "In24 Ga24 Zn24 O96", "side_Å": 12.96, "film's_density_g/cm³": 5.84}, "charge": "−1", "hydrogen_is": "H on metal", "metals_about_the_vacant_site_in_the_perfect_film": "Ga2Zn2", "atoms_within_4_Å_of_the_defect_or_described_below,_by_their_numbers_in_this_cell,_xyz_in_Å": "the vacant site: -0.56 -0.60 0.14; H 167: 0.00 0.00 0.00; Zn 52: -0.20 0.66 -1.38; O 99: -1.19 -1.79 1.07; Ga 30: 0.32 -0.22 1.91; Zn 49: -2.40 -0.19 0.94; Ga 24: 0.37 -2.78 0.64; O 123: 1.58 -1.48 1.28; O 124: -1.23 0.91 2.05; O 81: 1.12 2.14 -1.43; O 134: 1.58 1.12 2.25; O 103: -0.10 -0.65 -3.05; O 72: -1.61 1.55 -2.37; O 126: -3.64 0.41 -0.31; O 76: 1.11 -3.14 -1.08; Zn 69: -0.21 -2.53 -2.48; Zn 68: -2.66 -3.02 1.60; O 89: -1.77 -3.39 -1.87; O 85: 0.21 -1.02 3.71; O 115: -3.88 -1.48 1.57; Zn 60: 2.88 1.59 -1.77; O 140: 0.02 3.76 0.93; Ga 36: 0.61 3.80 -0.81; Zn 59: 0.17 -4.29 2.49", "about_this_form": ["A wider search in r²SCAN has since found a lower form at this site and charge.", "Its H is bonded as at charge +1, and metals nearby trap the two further electrons. Except in Ga-rich films with no In, such forms nearly always lie over their site's form at +1 in HSE06, even with the Fermi level at the conduction edge."], "nuclei": [{"nucleus": "²H of atom 167", "is": "an H on metal", "neighbours_(and_how_many_O_each_metal_has)": "Zn at 1.54 Å (3 O), Ga at 1.95 Å (5 O); nearest O at 2.40 and 2.52 Å", "C_Q_MHz": {"r²SCAN": 0.095, "LAK": 0.099, "HSE06": 0.097}, "η": {"r²SCAN": 0.02, "LAK": 0.02, "HSE06": 0.02}}, {"nucleus": "¹⁷O of atom 99", "is": "the most changed O within 4 Å", "neighbours_(and_how_many_O_each_metal_has)": "Ga at 1.89 Å (3 O), Zn at 1.99 Å (4 O), Zn at 2.01 Å (4 O), Ga at 2.34 Å (5 O)", "from_the_defect_Å": 1.63, "in_the_perfect_film": "Ga at 1.84 Å (4 O), Zn at 1.90 Å (3 O), Zn at 1.98 Å (4 O)", "moved_from_there_Å": 1.62, "in_the_perfect_film_in_r²SCAN": {"C_Q_MHz": 4.12, "η": 0.39}, "C_Q_MHz": {"r²SCAN": 3.48, "LAK": 3.23, "HSE06": 3.61}, "η": {"r²SCAN": 0.5, "LAK": 0.5, "HSE06": 0.47}}, {"nucleus": "⁶⁷Zn of atom 52", "is": "the nearest metal to an H on metal", "neighbours": "O at 1.94, 1.99 and 2.12 Å; H at 1.54 Å; nearest metal Zn at 3.05 Å", "from_the_defect_Å": 1.54, "in_the_perfect_film": "O at 1.94, 1.95, 1.96 and 2.06 Å; nearest metal Ga at 3.07 Å", "moved_from_there_Å": 0.13, "in_the_perfect_film_in_r²SCAN": {"C_Q_MHz": 19.1, "η": 0.53}, "C_Q_MHz": {"r²SCAN": -30.6, "LAK": -30.6, "HSE06": -31.8}, "η": {"r²SCAN": 0.71, "LAK": 0.72, "HSE06": 0.69}}, {"nucleus": "⁶⁷Zn of atom 59", "is": "a metal with a share of the trapped electrons", "neighbours": "O at 1.92 and 1.95 Å; nearest metal Ga at 2.40 Å", "from_the_defect_Å": 4.44, "in_the_perfect_film": "O at 1.87, 1.90 and 1.91 Å; nearest metal Zn at 2.94 Å", "moved_from_there_Å": 0.36, "s_electrons_gained_in_r²SCAN": 0.1, "in_the_perfect_film_in_r²SCAN": {"C_Q_MHz": 53.4, "η": 0.22}, "C_Q_MHz": {"r²SCAN": 48.1, "LAK": 49.1, "HSE06": 49.0}, "η": {"r²SCAN": 0.25, "LAK": 0.26, "HSE06": 0.27}}, {"nucleus": "⁷¹Ga of atom 24", "is": "a metal with a share of the trapped electrons", "neighbours": "O at 1.89, 1.89 and 1.91 Å; nearest metal Zn at 2.40 Å", "from_the_defect_Å": 2.42, "in_the_perfect_film": "O at 1.83, 1.84, 1.84 and 1.88 Å; nearest metal Ga at 2.77 Å", "moved_from_there_Å": 0.67, "s_electrons_gained_in_r²SCAN": 0.09, "in_the_perfect_film_in_r²SCAN": {"C_Q_MHz": 15.5, "η": 0.52}, "C_Q_MHz": {"r²SCAN": 14.2, "LAK": 14.8, "HSE06": 15.1}, "η": {"r²SCAN": 0.53, "LAK": 0.64, "HSE06": 0.56}}], "other_atoms_within_4_Å": {"columns": "the atom (and its neighbours), its distance from the defect in Å, C_Q in MHz in the perfect film in r²SCAN, the same here in r²SCAN, LAK and HSE06, and η here in r²SCAN", "rows": ["Ga 30 (5 O and 1 H, was 5 O) 1.95 15.3 -18.5 -18.7 -19.3 0.69", "Zn 49 (4 O) 2.04 -27.9 29.4 30.0 30.1 0.81", "O 123 (Ga2Zn) 2.51 3.70 3.15 2.83 3.28 0.86", "O 124 (Ga2Zn) 2.52 3.15 3.50 3.30 3.61 0.37", "O 81 (GaZn2) 2.81 5.52 4.99 4.67 5.15 0.56", "O 134 (InGaZn) 2.97 4.71 4.87 4.48 5.09 0.39", "O 103 (GaZn2) 3.12 3.31 -3.34 -3.21 -3.45 0.65", "O 72 (InGaZn2) 3.26 -2.15 -2.22 -2.17 -2.32 0.61", "O 126 (In2Zn) 3.27 4.57 4.80 4.25 5.10 0.68", "O 76 (InGaZn2) 3.27 -2.79 2.94 2.74 2.98 0.63", "Zn 69 (4 O) 3.28 -19.4 23.7 24.2 24.3 0.93", "Zn 68 (4 O) 3.52 -18.4 -11.6 -11.9 -12.1 0.72", "O 89 (InZn2) 3.64 4.80 5.27 4.86 5.50 0.37", "O 85 (Ga2Zn) 3.67 4.90 4.60 4.39 4.71 0.58", "O 115 (In2Zn2) 3.72 0.84 -1.97 -1.78 -2.16 0.56", "Zn 60 (4 O) 3.73 -17.7 -17.9 -18.1 -18.8 0.65", "O 140 (In2GaZn) 3.87 -2.86 -3.10 -2.98 -3.16 0.18", "Ga 36 (4 O) 3.93 -14.7 13.7 13.8 14.4 0.90"]}, "run_times": ["r²SCAN ground state, with core levels and field gradients, in VASP, 2 runs (168 atoms): 928 to 1,881 s each on 16 vCPUs (AMD EPYC, Intel Xeon).", "LAK ground state, with core levels and field gradients, in VASP (168 atoms): 1,133 s on 16 vCPUs (AMD EPYC).", "HSE06 ground state, with core levels and field gradients, in VASP (168 atoms): 3,303 s on 16 vCPUs (AMD EPYC)."]}